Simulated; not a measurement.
{"formula": "U2ReSi3", "space_group": "P6_3/mmc", "property": "plasma frequency and Fermi velocity", "method": {"name": "r²SCAN", "program": "The DFT code and BoltzTraP2 26.3.1", "known_error": "In our tests on 28 metals, its plasma frequencies missed the measured ones by 13% in the median and were mostly too high, most of all in the magnets Fe and FeSn, at 1.7 and 2.6 times the measured."}, "notes": ["BoltzTraP2 interpolated the bands from 549 irreducible k-points. The sums over the Fermi surface are at 300 K, without spin–orbit coupling. The plasma frequency is Drude's, unscreened. All electrons are taken to have one mean free path λ, which isn't calculated. Correlations that make electrons heavier are left out.", "In reality an actinide's 5f bands are much changed by spin–orbit coupling and by correlation, which are left out, so these figures are only a rough guide wherever those bands reach the Fermi level.", "These are the figures of the magnetic order that is given, and can change much with that order.", "The remaining notes are on the crystal's structure and ground state.", "A partly filled 5f shell has several states in r²SCAN, and a calculation can end in one that is up to 0.1 eV per atom above the lowest, with another gap and another ranking of the magnetic orders. In our tests, r²SCAN's volumes for metals with moments on uranium ran from 4% too small to 7% too large.", "DFT can miss strong correlation in the 5f bands of uranium, so the real states at the Fermi level may be quite different.", "r²SCAN can give a metal moments that are too large, or that the real one lacks, and can choose the wrong order."], "caution": "The crystal's structure or ground state is in some doubt; see the notes after the results.", "structure": {"cell": {"a": 5.366, "c": 8.05}, "sites": [["U", "4f", "1/3", "2/3", 0.0927], ["Re", "2a", 0, 0, 0], ["Si", "6h", 0.8315, 0.663, 0.25]], "relaxed_in": "r²SCAN", "starting_structure": "a calculated one from the Alexandria database"}, "values": {"plasma_frequency_eV": 1.86, "rms_fermi_velocity_1e5_m_per_s": 1.45, "resistivity_times_mean_free_path_1e-16_ohm_m2": 23.1, "lowest_plasma_frequency_eV": 1.62, "highest_plasma_frequency_eV": 1.96, "resistivity_times_mean_free_path_along_best_axis_1e-16_ohm_m2": 20.9, "resistivity_times_mean_free_path_along_worst_axis_1e-16_ohm_m2": 29.1, "spin_polarisation_of_current_percent": 34}, "ground_state": {"method": "r²SCAN", "program": "dft", "energy_above_hull_meV_per_atom": 33, "magnetic_order": "ferromagnetic"}, "notes_on_the_results": {"notes": ["The plasma frequency is 1.96 eV in the ab plane and 1.62 along c, with a root mean square of 1.86.", "The resistivity times λ is 20.9 × 10⁻¹⁶ Ω m² in the ab plane and 29.1 along c, with a harmonic mean of 23.1.", "The mean plasma frequency is 1.52 eV for the majority spin and 1.07 eV for the minority spin, which add in squares. In these sums the two spins have 0.96 and 0.10 states per eV and atom, with root-mean-square velocities of 1.25 and 2.72 × 10⁵ m/s. With one relaxation time, the current's spin polarisation is 34%, in favour of the majority spin.", "The remaining notes are on the crystal's structure and ground state.", "The ground state's moments on uranium are the spins alone, without the orbital moments that spin–orbit coupling brings. The real moments on uranium, and their order, may be quite different, and in many such metals they vanish.", "Spin–orbit coupling takes the ground state's density of states at the Fermi level from 1.05 to 1.27 per eV per atom. So large a change may come from a sharp peak, and is then unreliable."]}, "run_times": {"this_property": ["r²SCAN single point with band energies, 7 runs (12 atoms, 864 k-points, spin-polarised): from 23 s (bands at 48 k-points) to 1.9 min (bands at 320 k-points) on 16 vCPUs (Intel Xeon), summing to 6.9 min.", "BoltzTraP2, band interpolation and Boltzmann transport, 4 runs (12 atoms): from 4 s (21 bands, 48 irreducible k-points) to 8 s (22 bands, 549 irreducible k-points) on 4 vCPUs (AMD EPYC), summing to 24 s.", "Together these used 1.9 vCPU-hours."]}}